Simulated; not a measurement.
{"formula": "LiCr(CO3)(SO4)", "space_group": "P2_1", "property": "effective masses", "method": {"name": "r²SCAN+U without spin–orbit coupling or phonons, as the bare bands' conductivity masses, averaged over each edge's carriers at 300 K", "program": "The DFT code and BoltzTraP2 26.3.1"}, "notes": ["A carrier's mass is the harmonic mean over directions.", "The distance to the next band is the least at one k-point, among the states within 0.1 eV of the edge.", "The moments are held in their order, which a real crystal may have lost at 300 K. Another order, even of nearly the same energy, can halve or double a heavy mass.", "Values are capped at 50 mₑ. A heavier mass is only rough, and the interpolation's noise can make it far too light.", "These masses can depend strongly on the U, and with the same U two codes differed by a quarter in one of our tests. Real carriers in such a crystal may hop as small polarons, which are left out.", "The remaining notes are on the crystal's structure and ground state.", "In our tests on oxides, the gap in r²SCAN with a U missed measured ones by 0.5 eV on average, and was about as often too wide as too narrow.", "r²SCAN+U can choose the wrong magnetic order, or give one to a crystal that really has none."], "caution": "Some of these results are doubtful; see the notes after them.", "values": {"electron_mass_mₑ": 1.3, "electron_masses_by_direction_mₑ": {"along b": 0.44, "along a": "over 50", "normal to the ab plane": "over 50"}, "electron_density_of_states_mass_mₑ": 7.0, "effective_density_of_conduction_states_at_300_K_per_cm3": 4.7e+20, "conduction_bottom_at": "Γ", "distance_to_the_next_conduction_band_of_its_spin_eV": 0.48, "hole_mass_mₑ": 11, "hole_masses_by_direction_mₑ": {"along b": 4.2, "at 3° from a": 42, "at 3° from the normal to the ab plane": "over 50"}, "hole_density_of_states_mass_mₑ": 11, "effective_density_of_valence_states_at_300_K_per_cm3": 9.2e+20, "valence_top_at": "Γ", "distance_to_the_next_valence_band_of_its_spin_eV": 0.09}, "structure": {"cell": {"a": 5.13, "b": 6.281, "c": 9.356, "beta": 93.28}, "sites": [["Li", "2a", 0.2519, 0, 0.3753], ["Cr", "2a", 0.218, 0.658, 0.8483], ["C", "2a", 0.2772, 0.6943, 0.599], ["S", "2a", 0.2728, 0.1583, 0.9294], ["O", "2a", 0.0494, 0.6696, 0.6542], ["O", "2a", 0.129, 0.1569, 0.061], ["O", "2a", 0.2024, 0.344, 0.8387], ["O", "2a", 0.2077, 0.9726, 0.8391], ["O", "2a", 0.3115, 0.7458, 0.4749], ["O", "2a", 0.4434, 0.6619, 0.0302], ["O", "2a", 0.4674, 0.6616, 0.6976]], "relaxed_in": "r²SCAN+U (U = 1 eV on Cr)", "starting_structure": "a calculated one from the Materials Project"}, "ground_state": {"method": "r²SCAN+U", "program": "dft", "energy_above_hull_meV_per_atom": 64, "magnetic_order": "antiferromagnetic"}, "notes_on_the_results": {"notes": ["Electrons, whose edge lies at Γ: 0.44 mₑ along b, 320 along a and 6200 normal to the ab plane, with a harmonic mean of 1.32. Their density-of-states mass, with all bands and valleys, is 7.01 mₑ. At the edge's own wavevector, the next band of its spin lies 0.59 eV higher. Among the states within 0.1 eV of the edge, that vertical distance falls to about 0.48 eV.", "Holes, whose edge lies at Γ: 4.19 mₑ along b, 42.5 at 3° from a and 300 at 3° from the normal to the ab plane, with a harmonic mean of 11.3. Their density-of-states mass, with all bands and valleys, is 11.0 mₑ. At the edge's own wavevector, the next band of its spin lies 0.14 eV lower. Among the states within 0.1 eV of the edge, that vertical distance falls to about 0.09 eV."], "on_the_method": {"known_error": "We have no test on magnets or on bands as narrow as its holes', whose masses depend strongly on the functional and the U, and whose real carriers often hop as small polarons."}}, "run_times": {"this_property": ["r²SCAN+U single point with band energies, 5 runs (22 atoms, 120 k-points, spin-polarised): from 30 s (bands at 91 k-points) to 2.7 min (bands at 320 k-points) on 16 vCPUs, summing to 7.8 min.", "BoltzTraP2, band interpolation and Boltzmann transport (22 atoms, 10 bands, 603 irreducible k-points): 9 s on 4 vCPUs (Intel Xeon).", "Together these used 2.1 vCPU-hours."]}}